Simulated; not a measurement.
{"formula": "Hf3V8W", "space_group": "P3m1", "property": "Bader charges", "method": {"name": "r²SCAN, with Bader's analysis of the density", "program": "our DFT code", "known_error": "In our tests on over 100 crystals, our DFT code's and VASP's mean charges of an element differed by 0.01 e in the median, and by about 0.3 e at most, in perchlorates, where our DFT code's match a calculation with all the electrons."}, "notes": ["Sites are numbered by element in the order of the structure's list, and are given only where an element's atoms differ by 0.05 e or more.", "A Bader charge is not an oxidation state: in a salt it's usually smaller, and in an alloy it also counts how the atoms share the space.", "Our own script averages the atoms' charges, and gives any maximum of the density on a bond between two like atoms of a non-metal or metalloid to those atoms.", "Electrons between the atoms, as in an electride, count as an atom's unless the density has a maximum there.", "The values leave out spin–orbit coupling."], "values": {"mean_charges_e": {"Hf": 1.03, "V": -0.24, "W": -1.16}, "charges_of_unlike_sites_e": {"Hf1": 1.14, "Hf2": 0.94, "Hf3": 1.01, "V1": -0.52, "V2": -0.08, "V3": -0.29, "V4": -0.16}, "mean_basin_volumes_Å3": {"Hf": 15.5, "V": 14.6, "W": 23.1}}, "structure": {"cell": {"a": 5.114, "c": 8.226}, "sites": [["Hf", "1a", 0, 0, 0], ["Hf", "1a", 0, 0, 0.3789], ["Hf", "1b", "1/3", "2/3", 0.5111], ["V", "1c", "2/3", "1/3", 0.4423], ["V", "1c", "2/3", "1/3", 0.9398], ["V", "3d", 0.4962, 0.5038, 0.183], ["V", "3d", 0.8359, 0.1641, 0.6975], ["W", "1b", "1/3", "2/3", 0.8808]], "relaxed_in": "r²SCAN", "starting_structure": "a calculated one from the Alexandria database"}, "ground_state": {"method": "r²SCAN", "program": "our DFT code", "energy_above_hull_meV_per_atom": 33, "magnetic_order": "none"}, "run_times": {"this_property": ["Our DFT code, r²SCAN single point with Bader charges (12 atoms, 576 k-points): 2.4 min on 4 vCPUs (Intel Xeon)."]}}